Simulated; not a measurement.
{"property": "core-level binding energies and their shifts (XPS)", "surface": "bare GaAs(110)", "species": "SiH(NMe2)3 (tris(dimethylamino)silane), adsorbed whole. 1 of its N is bonded to 1 Ga of the surface.", "structure_from": "r²SCAN+rVV10 in our DFT code relaxed it, after a search with a learned potential. It's the lowest structure found in which the adsorbate stays whole, and its reactions, which may lead lower, weren't searched for. In that functional it lies at -1.03 eV from the clean slab and the free adsorbate.", "series": ["Core levels after adsorption of the dimethylaminosilanes on bare GaAs(110), changing the number of amino groups", "Core levels after adsorption of SiH(NMe2)3 on the bare (110) faces of zinc-blende semiconductors, changing the compound"], "slab": "The slab was cut from the bulk crystal, with 5 atomic layers and a bare, relaxed back. The lowest 2 are held. Here its cell has 30 Ga, 30 As, Si, 19 H, 6 C and 3 N in all, on 1.35 nm², which makes 0.74 of the added species per nm².", "definition": "A binding energy is the energy that takes one electron out of that atom's core shell, with the other electrons relaxed and the nuclei held, as in the main line of an X-ray photoelectron spectrum (XPS). It counts from the clean face's vacuum level, with the substrate's own lines held where they are on the clean face, as spectra are aligned in practice. A measured spectrum counts from the sample's Fermi level, and so lies several eV lower, so it's the distances between the lines here, the substrate's included, that compare with one. A shift is this line less the other, so that a positive one is a higher binding energy. Its initial-state part is the change in the depth of the shell's Kohn–Sham level without a hole, and its final-state part is the rest, which is negative where the hole is better screened. Satellites, multiplets and vibrations are left out.", "method": "Plane-wave PAW DFT in VASP 6.6.1, in r²SCAN, HSE06 and PBEsol, all on that one structure, with a cutoff of 450 eV, real-space projectors, Gaussian smearing of 0.05 eV, a shifted 2×2 mesh, and the Coulomb kernel cut off across the vacuum. The PAW files are Ga_d, As_GW, Si_GW, H, C and N_GW. Each energy is the difference of two self-consistent total energies, with and without the hole (ΔSCF). The hole is spherical and has no spin, and the rest of the core is frozen. The runs have no spin. The electron leaves the slab. Our own classical correction turns the thin slab, with a hole in every cell, into a thick solid with one hole. It treats the hole as a charge in a layered dielectric (after Komsa and Pasquarello, Phys. Rev. Lett. 110, 095505, 2013), whose permittivity is the slab's own answer to a field in r²SCAN. With a hole the bands' fillings are held, with few or no empty bands, so VASP's warnings of too few bands and of their order are expected. The energy is minimised until a step gains under 3 meV, or for at most 16 steps (twice, if those still gain over 30), in PBEsol from the ground state's orbitals, and then in each other functional from the last one's. That aims at the state which grows out of the ground state, though where the hole pulls an empty level down, electrons can drift into it. HSE06 took one point of that mesh, plus r²SCAN's change from there to the whole mesh. Charges are Bader's, from critic2, and count the hole's own. They're only a rough guide to a shift, since a hole makes its atom's basin swell, and the border between two atoms of one element moves easily. So a species' gain of Bader electrons overstates what the hole draws from the slab, most of all where its atom is bonded to the surface. A bond here is a distance within about 0.4 Å of the sum of two covalent radii.", "scale": "The calculation gives only differences, so each functional is made to match one measured line of each element, which no shift depends on: Si 2p3/2 at 107.1 eV in SiH4 gas (our estimate from the 107.3 eV that Ozaki et al., 2016 give for Si 2p, which we take for the doublet's centre); N 1s at 405.52 eV in NH3 gas (as given by Jana and Herbert, 2023); C 1s at 290.84 eV in CH4 gas (as given by Wang and Chong, 2025); Ga 2p3/2 at 1116.4 eV from the Fermi level in gallium (as given by the X-Ray Data Booklet), with HSE06 made to match r²SCAN on GaMe3 gas instead; As 3d5/2 at 41.7 eV from the Fermi level in arsenic (as given by the X-Ray Data Booklet), with HSE06 made to match r²SCAN on AsH3 gas instead. ", "known_errors": "Our lab check was on bare and ended faces of Si, Ge, diamond and SiC, small organic molecules on Si and Ge, and bare III–V faces. r²SCAN missed 31 measured shifts between two lines of one element in one sample by 0.12 eV on average, or 25% of their mean size (HSE06 by 0.12 eV and PBEsol by 0.14 eV), and by 0.6 at most, and had the right sign in 24 of the 25 of 0.2 eV or more. It missed 6 distances between lines of unlike elements by 0.17 eV on average, or 0.06% (HSE06 by 0.16 eV and PBEsol by 0.24 eV), and by 0.3 at most. In a change of those from one species or surface to another it missed by 0.23 eV, or 25% of the changes' mean size. That met our own marks. It had no case like this one, with such a species on this sort of substrate, so these values' errors may be larger. The scale of Ga and As is set in a metallic crystal, and carries over to other materials less well. On such scales r²SCAN's binding energies of gases were off from measurements by -0.1 to +0.1 eV for Sn, -1.2 to -0.3 eV for Ti, -1.1 to -0.3 eV for Cr, +0.3 to +0.4 eV for Fe and +0.2 to +0.9 eV for Co (at most 0.3%), and no other element was tested. A distance between such a line and another element's has that error too, and shifts between like compounds should be surer. On the molecules by which we chose the PAW files, r²SCAN's shifts differed on average from those of all-electron PySCF, whose whole core relaxes, by 0.18 eV for Si (7%; 6 molecules; 0.11 eV in the final-state part alone), 0.04 eV for N (1%; 8 molecules; 0.02 eV in the final-state part alone), 0.05 eV for C (1%; 10 molecules; 0.03 eV in the final-state part alone), 0.04 eV for Ga (2%; 4 molecules; 0.29 eV in the final-state part alone) and 0.07 eV for As (3%; 3 molecules; 0.03 eV in the final-state part alone). In tests on a few insulators and semiconductors, a line moved by 0.03 eV on average and 0.16 at most with the holes twice as far apart, at the same coverage (21 holes, in PBEsol); by 0.03 eV on average and 0.10 at most with a thicker slab (9 holes, in PBEsol); by 0.01 eV on average and 0.08 at most with a finer k-mesh (15 holes, in PBEsol); by 0.03 eV on average and 0.13 at most with a cutoff of 600 eV and exact projectors (9 holes, in r²SCAN). Between our thin slabs of one compound, the distance of the substrate's own lines from each other varies by up to about 0.4 eV (0.7 in SrTiO₃). No shift of a surface species from a free molecule was checked against measurements, and such a one also has the error of the face's vacuum level. The lines are for this coverage, and include the field of the species in the other cells. In three PBEsol tests outside metals, a quarter of the coverage moved a line by 0.14 to 0.37 eV, or 14 to 27% of the species' change to the vacuum level. A line also depends on its structure: bonds 0.02 Å shorter moved one molecule's Hf 4f by 0.22 eV.", "substrate": {"about": "Its own lines are of a hole on one atom near the clean slab's middle, which is only 4 Å under its outermost atoms, moved by their initial-state shifts to the mean of that element's atoms there.", "binding_energy_eV": {"Ga 2p3/2": {"r²SCAN": 1121.82, "HSE06": 1121.84, "PBEsol": 1121.66}, "As 3d5/2": {"r²SCAN": 45.7, "HSE06": 45.74, "PBEsol": 45.76}}, "electronic_permittivity_in_the_slab's_middle_in_r²SCAN": 11.8, "change_of_the_vacuum_level_from_the_clean_face's_in_r²SCAN_eV": -0.97}, "lines": [{"line": "Si 2p3/2", "atom": "Si1", "which_is": "Si in SiH(NMe2)3, bonded to H and 3 N", "atoms_like_it_with_itself": 1, "bond_lengths_ang": {"H": [1.49], "N": [1.7, 1.7, 1.85]}, "height_over_the_clean_face's_outermost_heavy_atom_ang": 3.1, "binding_energy_eV": {"r²SCAN": 106.75, "HSE06": 106.78, "PBEsol": 106.62}, "shifts": [{"from": "free SiH(NMe2)3's Si bonded to H and 3 N", "eV": {"r²SCAN": 0.59, "HSE06": 0.57, "PBEsol": 0.53}, "initial-state_part_in_r²SCAN_eV": 1.88, "final-state_part_in_r²SCAN_eV": -1.29}], "in_r²SCAN": {"bader_charge_without_and_with_the_hole_e": [2.95, 2.71], "species'_gain_of_bader_electrons_with_the_hole": 0.16, "correction_for_the_hole's_images_already_included_eV": 2.79}}, {"line": "N 1s", "atom": "N2", "which_is": "N in SiH(NMe2)3, bonded to 2 C and Si, and to Ga of the surface", "atoms_like_it_with_itself": 1, "bond_lengths_ang": {"C": [1.48, 1.49], "Si": [1.85], "surface Ga": [2.14]}, "height_over_the_clean_face's_outermost_heavy_atom_ang": 1.7, "binding_energy_eV": {"r²SCAN": 404.35, "HSE06": 404.42, "PBEsol": 404.42}, "shifts": [{"from": "free SiH(NMe2)3's N bonded to 2 C and Si", "eV": {"r²SCAN": 0.59, "HSE06": 0.61, "PBEsol": 0.5}, "initial-state_part_in_r²SCAN_eV": 2.64, "final-state_part_in_r²SCAN_eV": -2.05}], "in_r²SCAN": {"bader_charge_without_and_with_the_hole_e": [-1.47, -1.31], "species'_gain_of_bader_electrons_with_the_hole": 0.24, "correction_for_the_hole's_images_already_included_eV": 2.53}}, {"line": "C 1s", "atom": "C3", "which_is": "C in SiH(NMe2)3, bonded to 3 H and N", "atoms_like_it_with_itself": 6, "bond_lengths_ang": {"H": [1.09, 1.1, 1.1], "N": [1.46]}, "height_over_the_clean_face's_outermost_heavy_atom_ang": 4.0, "binding_energy_eV": {"r²SCAN": 291.19, "HSE06": 291.18, "PBEsol": 291.11}, "shifts": [{"from": "free SiH(NMe2)3's C bonded to 3 H and N", "eV": {"r²SCAN": 0.06, "HSE06": 0.04, "PBEsol": 0.0}, "initial-state_part_in_r²SCAN_eV": 1.19, "final-state_part_in_r²SCAN_eV": -1.13}], "in_r²SCAN": {"bader_charge_without_and_with_the_hole_e": [0.37, -0.75], "species'_gain_of_bader_electrons_with_the_hole": 0.12, "range_of_the_like_atoms'_initial-state_shifts_from_this_one_eV": [-0.2, 0.19], "correction_for_the_hole's_images_already_included_eV": 2.93}}, {"line": "N 1s", "atom": "N4", "which_is": "N in SiH(NMe2)3, bonded to 2 C and Si", "atoms_like_it_with_itself": 2, "bond_lengths_ang": {"C": [1.46, 1.46], "Si": [1.7]}, "height_over_the_clean_face's_outermost_heavy_atom_ang": 3.2, "binding_energy_eV": {"r²SCAN": 403.99, "HSE06": 404.0, "PBEsol": 404.09}, "shifts": [{"from": "free SiH(NMe2)3's N bonded to 2 C and Si", "eV": {"r²SCAN": 0.25, "HSE06": 0.21, "PBEsol": 0.19}, "initial-state_part_in_r²SCAN_eV": 1.51, "final-state_part_in_r²SCAN_eV": -1.26}], "in_r²SCAN": {"bader_charge_without_and_with_the_hole_e": [-1.59, -1.34], "species'_gain_of_bader_electrons_with_the_hole": 0.13, "correction_for_the_hole's_images_already_included_eV": 2.81}}, {"line": "Ga 2p3/2", "atom": "Ga5", "which_is": "surface Ga bonded to 3 As, and to N of the species", "atoms_like_it_with_itself": 1, "bond_lengths_ang": {"As": [2.44, 2.45, 2.53], "species N": [2.14]}, "height_over_the_clean_face's_outermost_heavy_atom_ang": -0.2, "binding_energy_eV": {"r²SCAN": 1121.9, "HSE06": 1121.93, "PBEsol": 1121.72}, "shifts": [{"from": "the substrate's own line", "eV": {"r²SCAN": 0.08, "HSE06": 0.09, "PBEsol": 0.06}, "initial-state_part_in_r²SCAN_eV": -0.19, "final-state_part_in_r²SCAN_eV": 0.27}], "in_r²SCAN": {"bader_charge_without_and_with_the_hole_e": [0.84, 0.8], "correction_for_the_hole's_images_already_included_eV": 2.25}}], "agreement_of_the_functionals": {"shifts_whose_sign_they_agree_on": 3, "shifts_whose_sign_they_disagree_on": 0, "other_shifts_within_0.1_eV_of_zero_in_one_or_more": 2, "their_mean_span": "0.07 eV, or 21% of the shifts' mean size"}, "clean_face's_top_atoms'_binding_energies_in_r²SCAN_eV": ["Ga bonded to 3 As, 0.7 Å deep: 1122.11"], "structure": {"about": "In Å, with z along the outward normal. The atoms with lines are numbered, and the rest of the species and the slab's nearest atoms follow.", "cell_ang": [[11.98, 0.0, 0.0], [0.0, 11.295, 0.0], [0.0, 0.0, 24.0]], "atoms": ["Si1 0.00 0.00 0.00", "N2 0.57 -1.05 -1.41", "C3 2.09 1.53 0.89", "N4 0.87 1.45 0.09", "Ga5 0.51 -0.18 -3.36", "H 0.47 -0.88 1.11", "C -2.32 1.52 0.30", "N -1.69 0.23 0.06", "C -2.66 -0.84 -0.04", "H -2.90 1.85 -0.57", "H -1.58 2.28 0.54", "H -3.01 1.43 1.15", "H -2.20 -1.82 0.09", "H -3.19 -0.83 -1.00", "H -3.41 -0.72 0.75", "C -0.22 -2.30 -1.54", "C 1.97 -1.44 -1.09", "H -1.21 -2.09 -1.94", "H -0.31 -2.82 -0.58", "H 0.30 -2.97 -2.22", "H 1.99 -2.08 -0.20", "H 2.57 -0.55 -0.92", "H 2.38 -2.01 -1.93", "C 0.60 2.70 -0.60", "H -0.26 2.60 -1.27", "H 1.46 3.00 -1.21", "H 0.40 3.51 0.12", "H 2.02 2.35 1.61", "H 2.27 0.61 1.43", "H 2.96 1.73 0.24", "As 2.55 1.14 -3.19", "As -1.58 1.08 -3.18", "As 0.46 -1.94 -5.18", "As -1.60 -4.81 -3.15", "Ga -3.53 -0.17 -3.80", "As 2.43 -4.75 -3.14", "Ga 0.43 -5.92 -3.83", "Ga 4.47 -0.15 -3.82", "Ga -1.50 -3.44 -5.23"]}, "run_times": ["the ground state of a slab in VASP, in PBEsol and then r²SCAN, with its answer to a field (89 atoms): 730 s on 16 vCPUs (Intel Xeon).", "the ground state of a slab in VASP, in PBEsol and then r²SCAN and then HSE06 (89 atoms): 1,208 s on 16 vCPUs (Intel Xeon).", "a core hole of a slab in VASP, in PBEsol and then r²SCAN, 5 runs (89 atoms): 384 to 618 s each on 16 vCPUs (AMD EPYC, Intel Xeon).", "a core hole of a slab in VASP, in PBEsol and then r²SCAN and then HSE06, 5 runs (89 atoms): 785 to 1,012 s each on 16 vCPUs (AMD EPYC, Intel Xeon)."]}